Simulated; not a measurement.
{"formula": "La4Ru2Sn", "space_group": "Cc", "property": "electric field gradients and quadrupole couplings", "method": {"name": "r²SCAN", "program": "dft", "known_error": "In our tests on 74 crystals, 83 quadrupole couplings of various elements lay typically 10% from the measured ones, and within 25% four times in five, though small ones can be far off."}, "notes": ["The gradients are for atoms at rest. Vzz is the tensor's principal value of largest size. A coupling is the size of eQVzz/h, for the isotope's tabulated quadrupole moment Q (Stone, IAEA, INDC(NDS)-0833, 2021). A site's number counts its element's sites in the structure's order.", "Spin–orbit coupling is left out, which can move the gradients at and beside Sn. In our tests it moved some heavy elements' by next to nothing, and Bi's in Bi₂Se₃ by over half."], "caution": "Some of these results are doubtful; see the notes after them.", "values": {"sites": {"La1": {"Vzz_1e21_V_per_m2": 19.3, "asymmetry": 0.26, "Vzz_axis": "towards a neighbouring Ru", "isotope": "139La", "quadrupole_coupling_size_MHz": 96.0, "highest_NQR_line_MHz": 20.4}, "La2": {"Vzz_1e21_V_per_m2": -15.0, "asymmetry": 0.71, "Vzz_axis": "at 76° to its shortest bond (to Ru)", "isotope": "139La", "quadrupole_coupling_size_MHz": 74.8, "highest_NQR_line_MHz": 15.2}, "La3": {"Vzz_1e21_V_per_m2": -16.8, "asymmetry": 0.62, "Vzz_axis": "at 61° to its shortest bond (to Ru)", "isotope": "139La", "quadrupole_coupling_size_MHz": 83.7, "highest_NQR_line_MHz": 17.2}, "La4": {"Vzz_1e21_V_per_m2": -6.89, "asymmetry": 0.65, "Vzz_axis": "at 74° to its shortest bond (to Ru)", "isotope": "139La", "quadrupole_coupling_size_MHz": 34.3, "highest_NQR_line_MHz": 7.03}, "Ru1": {"Vzz_1e21_V_per_m2": -17.1, "asymmetry": 0.45, "isotope": "101Ru", "quadrupole_coupling_size_MHz": 190, "highest_NQR_line_MHz": 55.0}, "Ru2": {"Vzz_1e21_V_per_m2": -16.3, "asymmetry": 0.14, "isotope": "101Ru", "quadrupole_coupling_size_MHz": 181, "highest_NQR_line_MHz": 54.1}, "Sn": {"Vzz_1e21_V_per_m2": -12.3, "asymmetry": 0.9}}}, "structure": {"cell": {"a": 8.8, "b": 15.772, "c": 6.984, "beta": 124.99}, "sites": [["La", "4a", 0, 0.0427, 0], ["La", "4a", 0.0043, 0.4307, 0.2989], ["La", "4a", 0.1127, 0.2048, 0.6102], ["La", "4a", 0.2872, 0.2279, 0.2461], ["Ru", "4a", 0.3226, 0.0963, 0.9731], ["Ru", "4a", 0.4123, 0.3342, 0.6515], ["Sn", "4a", 0.1908, 0.3855, 0.8801]], "relaxed_in": "r²SCAN", "starting_structure": "a calculated one from the Alexandria database"}, "ground_state": {"method": "r²SCAN", "program": "dft", "energy_above_hull_meV_per_atom": 71, "magnetic_order": "none"}, "notes_on_the_results": {"notes": ["At Ru1, Ru2 and Sn, a coarser mesh of k-points may change the gradient by up to a quarter, or by 0.04 × 10²¹ V/m² where it is small.", "Where the asymmetry is near 1, Vzz's sign and axis say little."]}, "run_times": {"this_property": ["r²SCAN single point with electric field gradients, 2 runs (14 atoms): 32 s (245 k-points) and 42 s (504 k-points) on 16 vCPUs (AMD EPYC)."]}}